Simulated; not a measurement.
{"formula": "Hf4Ti2Al3C3", "space_group": "C2/c", "property": "plasma frequency and Fermi velocity", "method": {"name": "r²SCAN", "program": "The DFT code and BoltzTraP2 26.3.1", "known_error": "In our tests on 28 metals, its plasma frequencies missed the measured ones by 13% in the median and were mostly too high, most of all in the magnets Fe and FeSn, at 1.7 and 2.6 times the measured."}, "notes": ["BoltzTraP2 interpolated the bands from 432 irreducible k-points. The sums over the Fermi surface are at 300 K, without spin–orbit coupling. The plasma frequency is Drude's, unscreened. All electrons are taken to have one mean free path λ, which isn't calculated. Correlations that make electrons heavier are left out."], "values": {"plasma_frequency_eV": 3.66, "rms_fermi_velocity_1e5_m_per_s": 5.15, "resistivity_times_mean_free_path_1e-16_ohm_m2": 20.0, "lowest_plasma_frequency_eV": 1.78, "highest_plasma_frequency_eV": 4.34, "resistivity_times_mean_free_path_along_best_axis_1e-16_ohm_m2": 14.7, "resistivity_times_mean_free_path_along_worst_axis_1e-16_ohm_m2": 63.1}, "structure": {"cell": {"a": 9.6, "b": 5.543, "c": 14.439, "beta": 102.8}, "sites": [["Hf", "8f", 0.1133, 0.0822, 0.0897], ["Hf", "8f", 0.2196, 0.0837, 0.4103], ["Ti", "8f", 0.0574, 0.4162, 0.9207], ["Al", "4e", 0, 0.8851, 0.25], ["Al", "8f", 0.151, 0.4322, 0.2498], ["C", "4c", 0.25, 0.25, 0], ["C", "8f", 0.0817, 0.2548, 0.5]], "relaxed_in": "r²SCAN", "starting_structure": "a calculated one from the Open Quantum Materials Database"}, "ground_state": {"method": "r²SCAN", "program": "dft", "energy_above_hull_meV_per_atom": 31, "magnetic_order": "none"}, "notes_on_the_results": {"notes": ["The plasma frequency is 4.34 eV along a, 4.27 along b and 1.78 normal to the ab plane, with a root mean square of 3.66. On their own k-mesh, these sums have 0.30 states per eV and atom at the Fermi level.", "The resistivity times λ is 14.7 × 10⁻¹⁶ Ω m² along a, 15.1 along b and 63.1 normal to the ab plane, with a harmonic mean of 20.0."]}, "run_times": {"this_property": ["r²SCAN single point with band energies, 5 runs (24 atoms, 120 k-points): from 26 s (bands at 61 k-points) to 2.7 min (bands at 320 k-points) on 16 vCPUs (Intel Xeon), summing to 8.5 min.", "BoltzTraP2, band interpolation and Boltzmann transport, 3 runs (24 atoms, 7 bands): from 2 s (61 irreducible k-points) to 3 s (432 irreducible k-points) on 4 vCPUs (AMD EPYC), summing to 8 s.", "Together these used 2.3 vCPU-hours."]}}